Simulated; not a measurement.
{"formula": "Pd2AuO4", "space_group": "I4_1/a", "property": "band gap", "method": {"name": "HSE06, without phonons or spin–orbit coupling, but for the values that name the coupling", "program": "dft", "known_error": "In our tests HSE06 closed several narrow gaps, of up to 0.3 eV, and an optical one of 0.75 eV. A zero can also be false where the real crystal has a lower symmetry."}, "notes": ["The calculation keeps the crystal's symmetry, so it could miss a gap that needs orbitals or charges to order, or atoms to pair."], "values": {"band_gap_eV": 0.0, "band_gap_with_spin_orbit_eV": 0.0}, "structure": {"origin_choice": 2, "cell": {"a": 5.517, "c": 11.119}, "sites": [["Pd", "8c", 0, 0, 0], ["Au", "4b", 0, 0.25, 0.625], ["O", "16f", 0.2062, 0.0408, 0.8555]], "relaxed_in": "r²SCAN", "starting_structure": "a guess, made by putting other elements into another crystal's structure, and relaxing or resizing it with learned potentials"}, "ground_state": {"method": "r²SCAN", "program": "dft", "energy_above_hull_meV_per_atom": 0, "band_gap_eV": 0.0, "band_gap_with_spin_orbit_eV": 0.0, "magnetic_order": "none"}, "notes_on_the_results": {"notes": ["When HSE06 is made self-consistent with spin–orbit coupling, there is still no gap."]}, "run_times": {"this_property": ["HSE06 single point with band energies (14 atoms, 5×5×5 k-mesh, bands at 5 k-points): 35 s on 16 vCPUs (AMD EPYC).", "HSE06 single point (14 atoms, 5×5×5 k-mesh): 22 s on 16 vCPUs (AMD EPYC).", "r²SCAN+SOC single point with band energies (14 atoms, 144 k-points, with a search for the band edges over many further k-points): 12 s on 16 vCPUs (AMD EPYC).", "HSE06+SOC single point with band energies (14 atoms, 5×5×5 k-mesh, bands at 2 k-points): 2.9 min on 32 vCPUs (AMD EPYC).", "Together these used 1.9 vCPU-hours."]}}